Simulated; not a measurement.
{"formula": "BaMg30MnO32", "space_group": "P4/mmm", "property": "magnetic ground state among collinear orders", "method": {"name": "r²SCAN+U (U = 1.7 eV on Mn)", "program": "dft", "known_error": "On oxides and halides with a U in our tests, it told rightly whether a magnet has a net moment or is an antiferromagnet in 158 of 184, missed measured ordered moments by 0.3 μB on average, and gave an order to 10 of 11 that really have none. Its competing phases and elements may have used any of our builds. Put on one zero, their energies agreed within 0.13 meV per atom in nine of ten, but about one magnetic run in fifty ended in another state."}, "notes": ["The moments are spins alone, and a site's is that within a sphere whose radius is about 0.4 of its atom's shortest bond.", "A label such as O2 counts that element's sites, in the structure's order.", "In our tests on oxides of divalent Mn or Ni, the gap in r²SCAN with a U was mostly too narrow, by up to 1.8 eV."], "caution": "Some of these results are doubtful; see the notes after them.", "structure": {"cell": {"a": 8.559, "c": 8.562}, "sites": [["Ba", "1a", 0, 0, 0], ["Mg", "1b", 0, 0, 0.5], ["Mg", "1d", 0.5, 0.5, 0.5], ["Mg", "2e", 0, 0.5, 0.5], ["Mg", "2f", 0, 0.5, 0], ["Mg", "4j", 0.2562, 0.2562, 0], ["Mg", "4k", 0.2507, 0.2507, 0.5], ["Mg", "8s", 0.2572, 0, 0.2573], ["Mg", "8t", 0.2498, 0.5, 0.2519], ["Mn", "1c", 0.5, 0.5, 0], ["O", "2g", 0, 0, 0.2786], ["O", "2h", 0.5, 0.5, 0.2579], ["O", "4i", 0, 0.5, 0.2565], ["O", "4l", 0.2781, 0, 0], ["O", "4m", 0.2553, 0, 0.5], ["O", "4n", 0.2486, 0.5, 0], ["O", "4o", 0.2507, 0.5, 0.5], ["O", "8r", 0.2498, 0.2498, 0.2496]], "relaxed_in": "r²SCAN+U (U = 1.7 eV on Mn)", "starting_structure": "a calculated one from the Materials Project"}, "values": {"magnetic_order": "ferromagnetic", "kind_of_order_is_decided_in_this_method": false, "net_moment_μB_per_formula_unit": 5.0, "magnetisation_T": 0.093, "site_moments_μB": {"Mn": 4.19, "O2": 0.04, "O6": 0.04}}, "ground_state": {"method": "r²SCAN+U", "program": "dft", "energy_above_hull_meV_per_atom": 90}, "notes_on_the_results": {"notes": ["The magnetic order is undecided, since the lowest states are too close to rank with confidence. One of them has opposed spins and no net moment, and the values are for another. The spins lie 8.6 Å or more apart and hardly couple, so they would be paramagnetic at all but the lowest temperatures.", "This is the lowest state found from six collinear starts. With the full k-points, and relaxed only where that promised a gain, the best other state, in which the share of Mn–Mn pairs that are opposed is 1/3 at 8.56 Å, lies within 0.1 meV per Mn of it."]}}